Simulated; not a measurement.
{"formula": "Y3Cu2In4", "space_group": "C2/m", "property": "Bader charges", "method": {"name": "r²SCAN, with Bader's analysis of the density", "program": "our DFT code", "known_error": "In our tests on over 100 crystals, our DFT code's and VASP's mean charges of an element differed by 0.01 e in the median, and by about 0.3 e at most, in perchlorates, where our DFT code's match a calculation with all the electrons."}, "notes": ["Sites are numbered by element in the order of the structure's list, and are given only where an element's atoms differ by 0.05 e or more.", "A Bader charge is not an oxidation state: in a salt it's usually smaller, and in an alloy it also counts how the atoms share the space.", "Our own script averages the atoms' charges, and gives any maximum of the density on a bond between two like atoms of a non-metal or metalloid to those atoms.", "Electrons between the atoms, as in an electride, count as an atom's unless the density has a maximum there."], "values": {"mean_charges_e": {"Y": 1.6, "Cu": -0.77, "In": -0.81}, "charges_of_unlike_sites_e": {"In1": -0.87, "In2": -0.76}, "mean_basin_volumes_Å3": {"Y": 17.3, "Cu": 21.2, "In": 28.1}}, "structure": {"cell": {"a": 10.922, "b": 4.632, "c": 8.915, "beta": 113.65}, "sites": [["Y", "2a", 0, 0, 0], ["Y", "4i", 0.3272, 0, 0.3526], ["Cu", "4i", 0.3993, 0, 0.7261], ["In", "4i", 0.0371, 0, 0.3628], ["In", "4i", 0.2691, 0, 0.9168]], "relaxed_in": "r²SCAN", "starting_structure": "a calculated one from the Alexandria database"}, "ground_state": {"method": "r²SCAN", "program": "our DFT code", "energy_above_hull_meV_per_atom": 32, "magnetic_order": "none"}, "run_times": {"this_property": ["Our DFT code, r²SCAN single point with Bader charges (9 atoms, 480 k-points): 15 s on 16 vCPUs (AMD EPYC)."]}}